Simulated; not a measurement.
{"formula": "DyCu3Fe4O12", "space_group": "Im-3", "property": "band gap", "method": {"name": "HSE06, without phonons or spin–orbit coupling", "program": "our DFT code", "known_error": "In our tests on 44 magnetic insulators of 3d metals, HSE06 missed the measured gap, mostly an edge of absorption, by 0.7 eV on average, and was usually too wide."}, "notes": ["Whether the gap is direct is judged in the zone of the magnetic cell, which is twice as large as the crystal's primitive cell and folds its bands.", "Real 4f levels can lie within the gap, and absorb light below it.", "The remaining notes are on the crystal's structure and ground state.", "The measured crystal that matches it was made under high pressure, and may be only metastable at normal pressure.", "Dy is calculated as trivalent, with its 4f electrons held in the core, so their moment and levels are left out. Its PAW file is pslibrary's, regenerated with an added f projector that was set by agreement with VASP.", "r²SCAN binds monovalent Cu in oxides too weakly against divalent Cu and the metal, by about 0.1 eV for each Cu atom in our test against measurement. So it makes Cu₂O unstable against CuO and Cu, though the real one is stable.", "r²SCAN+U can choose the wrong magnetic order, or give one to a crystal that really has none."], "structure": {"cell": {"a": 7.361}, "sites": [["Dy", "2a", 0, 0, 0], ["Cu", "6b", 0, 0.5, 0.5], ["Fe", "8c", 0.25, 0.25, 0.25], ["O", "24g", 0, 0.1646, 0.3082]], "relaxed_in": "r²SCAN+U (U = 2.5 eV on Fe)", "starting_structure": "a measured one from the Crystallography Open Database"}, "values": {"band_gap_eV": 2.06, "gap_type": "direct", "least_direct_gap_eV": 2.06, "sizes_of_the_largest_moments_within_atomic_spheres_μB": {"Fe": 3.97}}, "ground_state": {"method": "r²SCAN+U", "program": "our DFT code", "energy_above_hull_meV_per_atom": 24, "band_gap_eV": 0.97, "magnetic_order_without_4f_moments": "antiferromagnetic"}, "run_times": {"this_property": ["Our DFT code, HSE06 single point with band energies (40 atoms, 3×3×3 k-mesh, bands at 4 k-points, spin-polarised): 5.3 min on 32 vCPUs (AMD EPYC)."]}}